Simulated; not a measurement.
{"formula": "Hf3ZrCo4", "space_group": "R-3m", "property": "plasma frequency and Fermi velocity", "method": {"name": "r²SCAN", "program": "The DFT code and BoltzTraP2 26.3.1", "known_error": "In our tests on 28 metals, its plasma frequencies missed the measured ones by 13% in the median and were mostly too high, most of all in the magnets Fe and FeSn, at 1.7 and 2.6 times the measured."}, "notes": ["The sums over the Fermi surface are at 300 K, without spin–orbit coupling. The plasma frequency is Drude's, unscreened. All electrons are taken to have one mean free path λ, which isn't calculated. Correlations that make electrons heavier are left out.", "These are the figures of the magnetic order that is given, and can change much with that order.", "The remaining notes are on the crystal's structure and ground state.", "r²SCAN puts the magnetic metals Cr, Fe and Co too low in energy beside many of their compounds, so one that has been made can seem unstable, most of all where that element is among its competing phases.", "r²SCAN can give a metal moments that are too large, or that the real one lacks, and can choose the wrong order."], "caution": "Some of these results are doubtful; see the notes after them.", "structure": {"cell": {"a": 4.493, "c": 22.047}, "sites": [["Hf", "3a", 0, 0, 0], ["Hf", "6c", 0, 0, 0.2506], ["Zr", "3b", 0, 0, 0.5], ["Co", "6c", 0, 0, 0.1243], ["Co", "6c", 0, 0, 0.3744]], "relaxed_in": "r²SCAN", "starting_structure": "a calculated one from the Alexandria database"}, "values": {"plasma_frequency_eV": 4.24, "rms_fermi_velocity_1e5_m_per_s": 5.18, "resistivity_times_mean_free_path_1e-16_ohm_m2": 15.0, "lowest_plasma_frequency_eV": 4.24, "highest_plasma_frequency_eV": 4.26, "resistivity_times_mean_free_path_along_best_axis_1e-16_ohm_m2": 14.9, "resistivity_times_mean_free_path_along_worst_axis_1e-16_ohm_m2": 15.1, "spin_polarisation_of_current_percent": 49}, "ground_state": {"method": "r²SCAN", "program": "dft", "energy_above_hull_meV_per_atom": 2, "magnetic_order": "ferromagnetic"}, "notes_on_the_results": {"notes": ["The plasma frequency is 4.24 eV in the ab plane and 4.26 along c, with a root mean square of 4.24.", "The resistivity times λ is 15.1 × 10⁻¹⁶ Ω m² in the ab plane and 14.9 along c, with a harmonic mean of 15.0.", "The mean plasma frequency is 3.66 eV for the majority spin and 2.15 eV for the minority spin, which add in squares. In these sums the two spins have 0.33 and 0.08 states per eV and atom, with root-mean-square velocities of 4.98 and 5.91 × 10⁵ m/s. With one relaxation time, the current's spin polarisation is 49%, in favour of the majority spin.", "A check of the slopes at some points suggests that the interpolation makes the plasma frequency about 3% too low."]}, "run_times": {"this_property": ["r²SCAN single point with band energies, 36 runs (8 atoms, 864 k-points, spin-polarised): from 27 s (bands at 88 k-points) to 43 s (bands at 603 k-points) on 16 vCPUs (AMD EPYC), summing to 22 min.", "BoltzTraP2, band interpolation and Boltzmann transport, 4 runs (8 atoms, 10 bands): from 9 s (88 irreducible k-points) to 17 s (1,248 irreducible k-points) on 4 vCPUs (AMD EPYC), summing to 46 s.", "BoltzTraP2, band interpolation and Boltzmann transport, 2 runs (8 atoms, 10 bands): 56 s (3,818 irreducible k-points) and 8.8 min (11,473 irreducible k-points) on 32 vCPUs.", "Together these used 11 vCPU-hours."]}}